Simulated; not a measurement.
{"film": "amorphous InGaZnO₄ of low density (5.24 g/cm³)", "defect": "an oxygen vacancy", "method": "Plane-wave PAW DFT in VASP 6.6.1, with the potentials In_d, Ga_d_GW, Zn, O and H, at 450 eV, in a periodic amorphous cell of about 72 metal atoms, made self-consistent at the one k-point (¼, ¼, ¼). Each run begins with a rough one in PBEsol, which in a charged cell gives a BRMIX warning, as it starts from neutral atoms. Every run is a single point at a structure that r²SCAN relaxed in our DFT code, in a cell that a learned potential had quenched. A defect's structure is a minimum from a search about one site. It needn't be the lowest there, nor its charge the stable one. The cell has one defect for about 100 O, and a uniform background cancels any charge. Its O are matched to the perfect film's by the least movement, which also names any vacant site, and a distance from the defect is from the nearest of that site and its H. The O K edge is the absorption of X-rays by one O's 1s electron, in the dipole approximation, as the mean of three polarisations. The cell is made self-consistent, without spin, with a whole 1s electron or half of one taken from that O and from the cell, in the meta-GGA r²SCAN or LAK. With that density held, the empty levels are found at four special k-points. A line's energy is its level, plus the cost in total energy of the whole hole in the same functional, plus one constant for each method, which puts crystalline ZnO's highest peak at 537.6 eV, the median of seven published spectra, which span 1.1 eV. Lines are Gaussians, 1 eV wide at half height, and there are no vibrations or excitations of a second electron. Everything is for 528 to 548 eV. The edge is where the cross-section first reaches 0.25 Mb, the mean energy is weighted by it, and a peak is a maximum that stands out by 3% of the highest. An initial-state shift is the depth of r²SCAN's 1s level with no hole, less the mean in the perfect cell. For that, the levels of the half of the atoms that lie furthest from the defect are aligned with the perfect cell's. The O is the hydroxyl's, or at a vacancy the one within 4 Å whose level the vacancy changes most, up or down. It's compared with the O at the same site of the perfect film. A film's spectrum would be the mean over all its O. In, Ga and Zn count as bonded to O within 2.65, 2.35 and 2.5 Å, and to H within 2.45, 2.2 and 2.25, and H to O within 1.3.", "film's_making": "The film is modelled by 8 cubic, periodic and stoichiometric cells of 168 atoms, with no surface and no hydrogen of their own. A learned potential cooled each from a melt, at 10 K/ps from 1,900 to 700 K, in a swollen box that it then released, which left it less dense, with wider voids. r²SCAN relaxed the cells to zero pressure, though a cube keeps a shear stress of about 1 GPa, and aged them: it put a vacancy (neutral, and +2) or a proton at each O, or a hydride beside each metal atom, relaxed, undid that and relaxed again, and kept any form that was over 0.04 eV lower with no O–O or metal–metal bond. A wider search can still find lower ones. A sputtered or ALD film isn't made so, and its structure may differ.", "known_errors": "At three sites in r²SCAN with a whole hole, a 3×3×3 mesh in place of the four k-points changed the cross-section by 1% on average, and moved the edge and peaks by at most 0.1 eV, though a faint peak can come or go. No larger cell was tried, and no second code has repeated a spectrum.", "lab_check": "Six measured peaks of crystalline β-Ga₂O₃, In₂O₃ and Mg(OH)₂ were compared with our nearest ones. On the scale that we had fixed beforehand, from the highest peaks of ZnO and MgO, r²SCAN's with a whole hole were 1.0 eV off on average, or 30% of the peaks' spacing, which misses our bar of 15%. That matched different peaks of MgO, so after seeing the spectra we set the scale here on ZnO alone. On it the miss is 0.5 eV (15%) with a whole hole in either functional, which is no fresh test. Half a hole does as well on the oxides, but gives no separate first peak in the hydroxide. The heights weren't checked, and we found no measured spectrum of a film like these or of a defect.", "series": "O K edges: oxygen vacancies in amorphous InGaZnO₄ of low density (5.24 g/cm³)", "cell": {"name": "cell 4, site 93", "atoms_with_no_defect": "In24 Ga24 Zn24 O96", "side_Å": 13.5, "film's_density_g/cm³": 5.24}, "charge": "0", "metals_about_the_vacant_site_in_the_perfect_film": "Ga2Zn", "atoms_within_4_Å_of_the_defect_or_described_below,_by_their_numbers_in_this_cell,_xyz_in_Å": "the vacant site: 0.00 0.00 0.00; Ga 38: 1.54 0.35 0.22; Ga 26: -0.28 -1.58 0.44; Zn 48: -2.01 1.11 -1.14; O 97: 1.97 0.56 -1.60; O 115: -1.31 -1.23 1.95; O 99: 1.39 2.20 0.70; O 124: -2.97 -0.19 -0.32; O 73: -1.40 -2.50 -0.89; O 137: -0.89 1.27 -2.72; O 116: 0.86 -2.94 0.96; Ga 28: 0.90 1.61 -2.68; O 114: 3.14 -0.38 1.00; Zn 53: 2.57 -2.20 0.97; Zn 68: -3.15 -0.51 1.54; In 19: 0.30 2.78 2.49; Ga 39: -3.15 -1.84 -1.21", "O": "atom 124", "is": "the most changed O within 4 Å", "neighbours_(and_how_many_O_each_metal_has)": "Zn at 1.82 Å (3 O), Ga at 1.88 Å (4 O), Zn at 1.90 Å (4 O)", "from_the_defect_Å": 2.99, "in_the_perfect_film": "Ga at 1.87 Å (4 O), Zn at 1.90 Å (4 O), Zn at 1.91 Å (4 O)", "moved_from_there_Å": 0.06, "initial-state_shift_in_r²SCAN_eV": 0.41, "of_which_the_change_from_the_perfect_film_eV": 0.43, "absorption_in_the_perfect_film": {"cross-section_in_Mb_at_every_0.5_eV_from_528_eV": {"r²SCAN, whole hole": "0.00 0.00 0.00 0.00 0.00 0.01 0.03 0.09 0.20 0.36 0.60 0.83 0.95 1.02 1.00 0.89 0.85 0.93 0.92 0.77 0.67 0.67 0.62 0.54 0.47 0.43 0.44 0.48 0.45 0.42 0.44 0.44 0.43 0.42 0.39 0.34 0.33 0.34 0.36 0.38 0.36", "r²SCAN, half a hole": "0.00 0.00 0.00 0.00 0.00 0.02 0.07 0.13 0.21 0.31 0.47 0.62 0.75 0.90 0.96 0.93 1.00 1.14 1.12 0.94 0.91 0.94 0.86 0.74 0.61 0.57 0.62 0.60 0.54 0.53 0.53 0.54 0.53 0.51 0.45 0.40 0.40 0.42 0.44 0.42 0.39", "LAK, whole hole": "0.00 0.00 0.00 0.00 0.00 0.01 0.05 0.13 0.26 0.45 0.69 0.84 0.88 0.90 0.91 0.84 0.84 0.95 0.89 0.70 0.63 0.64 0.59 0.52 0.46 0.44 0.46 0.47 0.43 0.42 0.43 0.42 0.40 0.38 0.35 0.32 0.32 0.34 0.37 0.36 0.34"}, "peaks_in_eV_(and_Mb)": {"r²SCAN, whole hole": "534.7 (1.03), 536.7 (0.95), 541.5 (0.48)", "r²SCAN, half a hole": "536.7 (1.16), 538.4 (0.94), 541.1 (0.62), 546.9 (0.44)", "LAK, whole hole": "534.8 (0.91), 536.6 (0.95), 541.3 (0.48), 547.1 (0.37)"}, "edge_eV": {"r²SCAN, whole hole": 532.17, "r²SCAN, half a hole": 532.24, "LAK, whole hole": 531.98}, "mean_energy_eV": {"r²SCAN, whole hole": 538.65, "r²SCAN, half a hole": 539.05, "LAK, whole hole": 538.56}}, "absorption_with_the_defect": {"cross-section_in_Mb_at_every_0.5_eV_from_528_eV": {"r²SCAN, whole hole": "0.00 0.00 0.00 0.00 0.00 0.01 0.09 0.26 0.37 0.38 0.44 0.57 0.69 0.78 0.96 0.97 0.78 0.81 1.00 0.96 0.78 0.72 0.65 0.53 0.46 0.42 0.40 0.41 0.39 0.36 0.39 0.45 0.47 0.44 0.44 0.44 0.39 0.36 0.36 0.39 0.41", "r²SCAN, half a hole": "0.00 0.00 0.00 0.00 0.00 0.02 0.10 0.30 0.44 0.41 0.42 0.48 0.53 0.64 0.86 0.90 0.84 0.98 1.16 1.11 1.00 1.00 0.89 0.74 0.63 0.57 0.57 0.52 0.44 0.45 0.50 0.53 0.52 0.51 0.52 0.48 0.44 0.43 0.44 0.46 0.45", "LAK, whole hole": "0.00 0.00 0.00 0.00 0.00 0.04 0.17 0.31 0.35 0.38 0.48 0.61 0.70 0.78 0.89 0.85 0.73 0.84 1.00 0.89 0.74 0.69 0.59 0.50 0.44 0.41 0.41 0.42 0.38 0.37 0.40 0.44 0.43 0.41 0.41 0.40 0.36 0.35 0.36 0.39 0.40"}, "peaks_in_eV_(and_Mb)": {"r²SCAN, whole hole": "535.3 (1.00), 537.1 (1.02), 543.8 (0.47)", "r²SCAN, half a hole": "532.0 (0.44), 535.3 (0.91), 537.1 (1.17), 543.5 (0.53)", "LAK, whole hole": "535.1 (0.90), 537.0 (1.01), 543.6 (0.45)"}, "edge_eV": {"r²SCAN, whole hole": 531.47, "r²SCAN, half a hole": 531.38, "LAK, whole hole": 531.23}, "mean_energy_eV": {"r²SCAN, whole hole": 538.81, "r²SCAN, half a hole": 539.12, "LAK, whole hole": 538.7}}, "change_from_the_perfect_film_eV": {"edge": {"r²SCAN, whole hole": -0.7, "r²SCAN, half a hole": -0.86, "LAK, whole hole": -0.74}, "mean energy": {"r²SCAN, whole hole": 0.15, "r²SCAN, half a hole": 0.07, "LAK, whole hole": 0.14}}, "run_times": ["r²SCAN ground state, with core levels and field gradients, in VASP, 2 runs (167 to 168 atoms): 655 to 691 s each on 16 vCPUs (AMD EPYC, Intel Xeon).", "r²SCAN single point with a core hole, and its absorption at that density, in VASP, 2 runs (167 to 168 atoms): 2,114 to 4,289 s each on 16 vCPUs (AMD EPYC, Intel Xeon).", "r²SCAN single point with half a core hole, and its absorption at that density, in VASP, 2 runs (167 to 168 atoms): 2,337 to 2,480 s each on 16 vCPUs (AMD EPYC).", "LAK single point with a core hole, and its absorption at that density, in VASP, 2 runs (167 to 168 atoms): 3,293 to 3,565 s each on 16 vCPUs (AMD EPYC).", "LAK ground state, with core levels and field gradients, in VASP, 2 runs (167 to 168 atoms): 850 to 1,213 s each on 16 vCPUs (AMD EPYC)."]}